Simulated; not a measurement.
{"step": "AlCl2* → AlCl* + Cl*", "face": "Cu(111)", "about": "Part of a network of reactions for the thermal atomic layer deposition of Cu on itself. The slab was cut from the crystal at rev-vdW-DF2's lattice (a = 3.608 Å), and is 6.2 Å thick, with its lowest 50% of atoms held. In rev-vdW-DF2's tests of this slab with Cl, CO and an adatom, a finer k-mesh than the energies' moved an energy of adsorption by up to 0.02 eV (1.4%), a wider cell (where the site was the same) by 0.03 eV (2.2%), and more held layers by 0.04 eV (3.0%), where the percentages are of those energies' mean size.", "method": "Plane-wave PAW DFT in our DFT code. rev-vdW-DF2 made the structures and vibrations, from starts that learned potentials proposed, and r²SCAN+rVV10, optB88-vdW and RPBE are single points on those structures. optB88-vdW is close kin to rev-vdW-DF2, so their agreement shows little, and RPBE has no dispersion, so it binds large fragments too weakly. A star marks what is adsorbed. Each fragment is alone in its cell on a clean face, where a film that grows is crowded and rough. Energies are electronic, with no zero-point energy unless they say so. The slab is Cu64, with its lowest 32 atoms held, in a cell of 0.90 nm² by 22.5 Å, with a dipole correction. Its k-mesh is 2×2 shifted for structures and 4×4 shifted for energies, which are extrapolated from a Gaussian smearing of 0.2 eV. Each energy had a search for lower electronic states. rev-vdW-DF2's also tested for a magnet, and the other methods have spin only where it found one. Wavenumbers are with the slab held still, so by the reduced mass the stretch of a bond to one of its atoms is too low, by up to about half where that atom is much the lighter. Reactants and products are each at their lowest found, and apart, from runs that aren't among those timed here. Atoms count as bonded within 1.22 times the sum of their covalent radii plus 0.1 Å, and hollows of different stacking aren't told apart.", "search": "The learned potential PET-MAD began 18 scans and 40 guesses with the bonds half made, and refined the lowest, which it also tried at 24 other places. Another learned potential climbed from 32 copies of the lowest tops. DFT tried 4 of the lowest paths, and a lower one may exist. Moves between sites and conformers are taken to be faster than the step. One calculator jumped between all these structures, which is the likely cause of any warning on its trajectory's energy.", "known_errors": ["Against 15 barriers of small molecules on Ru, Rh, Ir and NiAl, derived from measurements (three are those of functionals that match molecular beams, one of them RPBE), the mean absolute error was 0.41 eV (46% of the mean size) in rev-vdW-DF2, 0.50 (55%) in r²SCAN+rVV10, 0.35 (39%) in optB88-vdW and 0.16 (18%) in RPBE. On average rev-vdW-DF2 put the 7 from the gas 0.56 eV (77%) too low, the 5 splittings on the surface 0.29 eV (31%) too low and the 3 recombinations 0.28 eV (22%) too high. In rev-vdW-DF2, 29 differences between them of over 0.2 eV (0.87 on average) were 58% off, and 86% had the right sign. So rev-vdW-DF2 missed our pass mark (0.2 eV and 25%, with differences under 50% off and 85% right in sign). RPBE met it. Trends between faces are barely tested. No measured case had a halogen, a precursor or a large ligand, or was on Mo or a silicide.", "In all 26 whole reactions that were checked against tabulated enthalpies (of metal halides, carbonyls and RuO₄), all four methods put the way from the gaseous precursor to the film too far uphill, by a mean 1.6 to 1.9 eV a molecule (47% to 57% of the mean size). Their spread doesn't show this error, and how it's shared among the steps is unknown.", "A random 162 steps were searched again on PET-MAD alone, about three times as hard and from another seed. In rev-vdW-DF2 its top was over 0.1 eV lower (about 14% of a typical barrier) in 24, and that much higher in 11. Only 10 of the lower ones were converged saddles that lead to the products, and those were at most 0.5 eV lower.", "As a test of the program alone, VASP made r²SCAN+rVV10 single points on the same structures for 1099 steps of smaller fragments without spin. Its barriers differed from our DFT code's by a mean 0.004 eV (0.6% of their mean size), and by at most 0.03."], "outcome": "The top is a saddle that was converged on DFT's forces, with a negative curvature along its mode. DFT relaxations from its two sides gave the structures before and after it. Those could stop at 0.05 eV/Å, so either may be a shelf and no true minimum.", "top_above_the_reactants_eV": {"rev-vdW-DF2": 0.29, "r²SCAN+rVV10": 0.25, "optB88-vdW": 0.34, "RPBE": 0.41, "range": "0.16 eV, 50% of their mean size (0.09 eV without RPBE)"}, "reaction_energy_eV": {"rev-vdW-DF2": 0.19, "r²SCAN+rVV10": 0.07, "optB88-vdW": 0.25, "RPBE": 0.31, "range": "0.24 eV, 117% of their mean size (0.18 eV without RPBE)", "signs": "agree"}, "rates": {"about": "By transition-state theory, at kT/h over the highest in free energy of the top and the two sides, with no tunnelling, diffusion or count of equivalent paths. Where two fragments meet, a constant is per site, and is to be multiplied by both coverages. The adsorbate's atoms vibrate harmonically on a rigid slab, with imaginary modes and those under 50 cm⁻¹ raised to that, which understates the entropy of what is loosely bound.", "°C": [200, 300, 400], "forward": {"rev-vdW-DF2_zero_point_change_to_the_top_eV": -0.02, "rev-vdW-DF2_prefactor_over_the_top_at_300_°C_per_s": "2.4e+12", "log10_rate_constant_per_s": {"rev-vdW-DF2": [9.4, 10.0, 10.3], "r²SCAN+rVV10": [9.9, 10.4, 10.7], "optB88-vdW": [8.9, 9.5, 10.0], "RPBE": [8.2, 8.9, 9.5], "range": [1.7, 1.5, 1.2], "range_without_RPBE": [1.0, 0.9, 0.7]}}, "backward": {"rev-vdW-DF2_zero_point_change_to_the_top_eV": -0.01, "rev-vdW-DF2_prefactor_over_the_top_at_300_°C_per_s": "5.2e+12", "log10_rate_constant_per_s": {"rev-vdW-DF2": [11.7, 11.9, 12.1], "r²SCAN+rVV10": [10.9, 11.2, 11.5], "optB88-vdW": [11.9, 12.0, 12.2], "RPBE": [11.8, 12.0, 12.1], "range": [1.0, 0.8, 0.7], "range_without_RPBE": [1.0, 0.8, 0.7]}}}, "in_rev-vdW-DF2": {"apart": {"AlCl2*": "Al to 3 Cu; Cl to 1 Cu", "AlCl*": "Al to 3 Cu", "Cl*": "Cl to 3 Cu"}, "along_the_path": {"before": {"eV_against_the_top_on_the_structures_mesh": -0.32, "parting_Al1–Cl3_Å": 2.19, "bonded": "Al to 4 Cu; Cl to 1 Cu"}, "top": {"eV_against_the_top_on_the_structures_mesh": 0.0, "parting_Al1–Cl3_Å": 2.84, "bonded": "Al to 3 Cu; Cl to 3 Cu"}, "after": {"eV_against_the_top_on_the_structures_mesh": -0.13, "parting_Al1–Cl3_Å": 4.39, "bonded": "Al to 3 Cu; Cl to 3 Cu"}}, "at_the_top": {"bonds_to_the_slab_Å": {"Al1–Cu(s)": [2.44, 2.44, 2.45], "Cl3–Cu(s)": [2.5, 2.53, 2.53]}, "own_bonds_Å": {"Al1–Cl2": 2.1, "Al1–Cl3": 2.84}, "bader_charge_e": 0.27, "bader_charges_e": {"Al1": 1.63, "Cl2": -0.79, "Cl3": -0.57}, "work_function_eV": {"clean": 5.02, "with_it": 5.36}, "d_band_centre_of_the_bonded_atoms_when_clean_eV": -2.44, "largest_move_of_a_slab_atom_Å": 0.06, "wavenumbers_cm-1": "73i 38 55 59 97 118 165 199 554", "structure_Å": "Al1 0.00 0.00 1.94; Cl2 0.22 -0.12 4.02; Cl3 -2.46 1.42 2.04; Cu(s) 0.01 -1.50 0.02; Cu(s) -1.25 0.72 -0.04; Cu(s) 1.30 0.74 0.02; Cu(s) -3.84 0.71 0.05; Cu(s) -2.54 2.97 0.05"}}, "run_times": ["a search for a fragment's poses with the learned potential PET-MAD (67 atoms): 382 s on 16 vCPUs (AMD EPYC).", "a search for a step's saddles with the learned potential PET-MAD (67 atoms): 242 s on 16 vCPUs (Intel Xeon).", "rev-vdW-DF2 search for a saddle and its ends in our DFT code, with the learned potential PET-MAD choosing the steps, 2 runs (67 atoms): 304 to 649 s each on 16 vCPUs (AMD EPYC, Intel Xeon).", "rev-vdW-DF2 relaxation of a slab in our DFT code (64 atoms): 33 s on 16 vCPUs (AMD EPYC).", "rev-vdW-DF2 single point on a slab in our DFT code, with a search for lower electronic states, 3 runs (64 to 67 atoms): 61 to 525 s each on 16 vCPUs (AMD EPYC, Intel Xeon).", "r²SCAN+rVV10 single point on a slab in our DFT code, with a search for lower electronic states, 2 runs (64 to 67 atoms): 156 to 227 s each on 16 vCPUs (AMD EPYC).", "optB88-vdW single point on a slab in our DFT code, with a search for lower electronic states, 2 runs (64 to 67 atoms): 51 to 64 s each on 16 vCPUs (AMD EPYC).", "RPBE single point on a slab in our DFT code, with a search for lower electronic states, 2 runs (64 to 67 atoms): 42 to 97 s each on 16 vCPUs (AMD EPYC).", "searches for saddles and their ends with a learned potential, and not DFT (67 atoms): 13 s on one shared H100.", "rev-vdW-DF2 force constants of an adsorbate by finite differences in our DFT code (67 atoms): 523 s on 16 vCPUs (Intel Xeon)."]}